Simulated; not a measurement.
{"formula": "Co2SbTe2", "space_group": "P6_3/mmc", "property": "plasma frequency and Fermi velocity", "method": {"name": "r²SCAN+rVV10", "program": "The DFT code and BoltzTraP2 26.3.1", "known_error": "In our tests on 28 metals, its plasma frequencies missed the measured ones by 13% in the median and were mostly too high, most of all in the magnets Fe and FeSn, at 1.7 and 2.6 times the measured."}, "notes": ["BoltzTraP2 interpolated the bands from 244 irreducible k-points. The sums over the Fermi surface are at 300 K, without spin–orbit coupling. The plasma frequency is Drude's, unscreened. All electrons are taken to have one mean free path λ, which isn't calculated. Correlations that make electrons heavier are left out.", "The remaining notes are on the crystal's structure and ground state.", "r²SCAN puts the magnetic metals Cr, Fe and Co too low in energy beside many of their compounds, so this crystal's energy above the hull may be too high."], "structure": {"cell": {"a": 3.796, "c": 16.189}, "sites": [["Co", "4e", 0, 0, 0.1695], ["Sb", "2c", "1/3", "2/3", 0.25], ["Te", "4f", "1/3", "2/3", 0.5897]], "relaxed_in": "r²SCAN+rVV10", "starting_structure": "a calculated one, made by putting other elements into a structure from the Materials Project or the Crystallography Open Database and relaxing it with the learned potential PET-OMat"}, "values": {"plasma_frequency_eV": 3.95, "rms_fermi_velocity_1e5_m_per_s": 4.93, "resistivity_times_mean_free_path_1e-16_ohm_m2": 15.9, "lowest_plasma_frequency_eV": 2.35, "highest_plasma_frequency_eV": 4.55, "resistivity_times_mean_free_path_along_best_axis_1e-16_ohm_m2": 12.1, "resistivity_times_mean_free_path_along_worst_axis_1e-16_ohm_m2": 42.6}, "ground_state": {"method": "r²SCAN+rVV10", "program": "dft", "energy_above_hull_meV_per_atom": 69, "magnetic_order": "none"}, "notes_on_the_results": {"notes": ["The plasma frequency is 4.55 eV in the ab plane and 2.35 along c, with a root mean square of 3.95. On their own k-mesh, these sums have 0.50 states per eV and atom at the Fermi level.", "The resistivity times λ is 12.1 × 10⁻¹⁶ Ω m² in the ab plane and 42.6 along c, with a harmonic mean of 15.9."]}, "run_times": {"this_property": ["r²SCAN+rVV10 single point with band energies, 3 runs (10 atoms, 363 k-points): from 19 s (bands at 99 k-points) to 50 s (bands at 320 k-points) on 4 vCPUs, summing to 93 s.", "r²SCAN+rVV10 single point with band energies, 2 runs (10 atoms, 363 k-points): 15 s (bands at 244 k-points) and 26 s (bands at 320 k-points) on 16 vCPUs.", "BoltzTraP2, band interpolation and Boltzmann transport, 3 runs (10 atoms, 10 bands): from 3 s (38 irreducible k-points) to 7 s (244 irreducible k-points) on 4 vCPUs (Intel Xeon), summing to 14 s.", "Together these used 18 vCPU-minutes."]}}